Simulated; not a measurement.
{"formula": "Sr3WN3", "space_group": "P6_3/m", "property": "electric field gradients and quadrupole couplings", "method": {"name": "r²SCAN", "program": "dft", "known_error": "These runs use's own PAW data, which differ from the ground state's."}, "notes": ["The gradients are for atoms at rest. Vzz is the tensor's principal value of largest size. A coupling is the size of eQVzz/h, for the isotope's tabulated quadrupole moment Q (Stone, IAEA, INDC(NDS)-0833, 2021).", "Spin–orbit coupling is left out, which can move the gradients at and beside W. In our tests it moved some heavy elements' by next to nothing, and Bi's in Bi₂Se₃ by over half.", "We haven't compared a gradient at W with measurement, so the known error doesn't cover it."], "caution": "Some of these results are doubtful; see the notes after them.", "structure": {"cell": {"a": 7.945, "c": 5.336}, "sites": [["Sr", "6h", 0.35, 0.0952, 0.25], ["W", "2c", "1/3", "2/3", 0.25], ["N", "6h", 0.1159, 0.6953, 0.25]], "relaxed_in": "r²SCAN", "starting_structure": "a calculated one from the Materials Project"}, "values": {"sites": {"Sr": {"Vzz_1e21_V_per_m2": 4.01, "asymmetry": 0.25, "isotope": "87Sr", "quadrupole_coupling_size_MHz": 29.6, "highest_NQR_line_MHz": 4.9}, "W": {"Vzz_1e21_V_per_m2": 75.9, "asymmetry": 0.0}, "N": {"Vzz_1e21_V_per_m2": 4.48, "asymmetry": 0.87, "Vzz_axis": "along c", "isotope": "14N", "quadrupole_coupling_size_MHz": 2.21, "highest_NQR_line_MHz": 2.15}}}, "ground_state": {"method": "r²SCAN", "program": "dft", "energy_above_hull_meV_per_atom": 39, "magnetic_order": "none"}, "notes_on_the_results": {"notes": ["By Löwdin's projections in the DFT code, N's p orbital along the axis of Vzz holds 1.27 electrons, and the two across it 1.44 each on average. These counts move charge from anions to cations, so they compare only between sites with like neighbours, and to about 0.03 electron. In our tests an imbalance of under 0.2 electron followed the gradient poorly.", "At Sr and W, a coarser mesh of k-points may change the gradient by up to a quarter, or by 0.04 × 10²¹ V/m² where it is small.", "Where the asymmetry is near 1, Vzz's sign and axis say little.", "The remaining notes are on the crystal's structure and ground state.", "The ground state's bands, in r²SCAN, touch or overlap only slightly, and that functional can close a real gap."]}, "run_times": {"this_property": ["r²SCAN single point with electric field gradients (14 atoms, 768 k-points): 31 s on 4 vCPUs (Intel Xeon).", "r²SCAN single point with electric field gradients on a coarser k-mesh as a check (14 atoms, 441 k-points): 54 s on 4 vCPUs (Intel Xeon).", "r²SCAN single point (14 atoms, 441 k-points): 11 s on 16 vCPUs (AMD EPYC).", "Together these used 8.6 vCPU-minutes."]}}